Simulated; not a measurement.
{"formula": "ZnBeTe2", "space_group": "Cm", "property": "band gap", "method": {"name": "HSE06, without phonons or spin–orbit coupling, but for the values that name the coupling", "program": "dft", "known_error": "In our tests on 150 semiconductors to which it gave 1 to 4 eV, HSE06 missed the measured gap by 0.3 eV on average, and was up to about 1 eV too narrow in ionic ones."}, "notes": ["HSE06's band edges were sought on its k-mesh, at points where the ground state's bands lie at or near their edges, and where its own levels pointed to a narrower gap. So a place that symmetry doesn't fix is usually taken from those bands, and is only rough.", "The change that spin–orbit coupling makes to the gap is from HSE06 made self-consistent with it.", "In our tests on 16 gaps under 4 eV, HSE06 with the coupling was 0.2 eV narrower than measured on average, and it can be 1 eV narrower in an ionic crystal.", "Coordinates of k are in the reciprocal axes of the conventional cell."], "values": {"band_gap_eV": 2.75, "gap_type": "indirect", "valence_top_at": "Γ", "conduction_bottom_at": "near k = (0.95, 0, −0.04)", "least_direct_gap_eV": 2.99, "least_direct_gap_at": "near k = (0.74, 0, −0.18)", "band_gap_with_spin_orbit_eV": 2.47, "least_direct_gap_with_spin_orbit_eV": 2.78}, "structure": {"cell": {"a": 13.708, "b": 4.135, "c": 7.194, "beta": 99.76}, "sites": [["Zn", "2a", 0, 0, 0], ["Zn", "2a", 0.2452, 0, 0.7389], ["Be", "2a", 0.4945, 0, 0.4875], ["Be", "2a", 0.7491, 0, 0.249], ["Te", "2a", 0.1941, 0, 0.074], ["Te", "2a", 0.439, 0, 0.7916], ["Te", "2a", 0.6757, 0, 0.5368], ["Te", "2a", 0.9306, 0, 0.3193]], "relaxed_in": "r²SCAN+rVV10", "starting_structure": "a calculated one from the Alexandria database"}, "ground_state": {"method": "r²SCAN+rVV10", "program": "dft", "energy_above_hull_meV_per_atom": 12, "band_gap_eV": 2.31, "band_gap_with_spin_orbit_eV": 2.05, "magnetic_order": "none"}, "run_times": {"this_property": ["HSE06 single point with band energies, 2 runs (8 atoms): 13 s (16 k-points, bands at 3 k-points) and 45 s (64 k-points, bands at 5 k-points) on 16 vCPUs (AMD EPYC).", "HSE06+SOC single point with band energies (8 atoms, 16 k-points, bands at 3 k-points): 1.9 min on 16 vCPUs (AMD EPYC).", "Together these used 47 vCPU-minutes."]}}